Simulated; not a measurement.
{"formula": "Ti3TaN4", "space_group": "Pm-3m", "property": "core-level shift in X-ray photoemission", "of": {"line": "N 1s", "reference": "TiN, in space group 225"}, "method": {"name": "r²SCAN without spin–orbit coupling, with a core electron lifted to the Fermi level on one atom in a supercell of 64 atoms, and the valence electrons relaxed (ΔSCF). Our own script subtracts the reference crystal's result", "program": "VASP 6.6.1", "known_error": "In our tests on 43 lines of metals it missed the measured shifts by 0.3 eV on average, and Pd's and Pt's in intermetallics were about 0.6 too high."}, "notes": ["The sites of N are numbered as the structure lists them, and a value without a site is the mean over its atoms.", "A positive shift is a higher binding energy than the reference's. The initial-state part is from the level's depth in the ground state, and the screening part is positive where the hole is screened less well than in the reference. Satellites, vibrations and surfaces are left out.", "The level's depth is from the crystal's own cell, and the screening part from two runs of the supercell with the same settings, with the hole and without. There the hole's atom is a species of its own, and the others may have softer PAW files.", "The reference was calculated at its measured structure."], "structure": {"cell": {"a": 4.28}, "sites": [["Ti", "3c", 0, 0.5, 0.5], ["Ta", "1a", 0, 0, 0], ["N", "1b", 0.5, 0.5, 0.5], ["N", "3d", 0.5, 0, 0]], "relaxed_in": "r²SCAN", "starting_structure": "an ordered model of a disordered alloy, made by putting other elements into a structure from the Materials Project or the Crystallography Open Database and relaxing it with the learned potential PET-OMat"}, "values": {"binding_energy_from_the_fermi_level_eV": 397.57, "binding_energy_shift_eV": 0.4, "initial_state_part_eV": 0.39, "screening_part_eV": 0.0, "binding_energy_from_the_fermi_level_by_site_eV": {"N1": 397.21, "N2": 397.68}, "binding_energy_shift_by_site_eV": {"N1": 0.04, "N2": 0.51}, "initial_state_part_by_site_eV": {"N1": 0.11, "N2": 0.49}, "screening_part_by_site_eV": {"N1": -0.07, "N2": 0.03}, "counted_from": "the Fermi level", "reference_counted_from": "the Fermi level"}, "ground_state": {"method": "r²SCAN", "program": "our DFT code", "energy_above_hull_meV_per_atom": 64, "magnetic_order": "none"}, "run_times": {"this_property": ["VASP, r²SCAN ground state with its core levels, 2 runs: 43 s (8 atoms, 1,024 k-points) and 46 s (2 atoms, 22×22×22 k-mesh) on 16 vCPUs (AMD EPYC).", "VASP, r²SCAN ΔSCF core-level binding energy from a ground state and a core-hole run, 3 runs: from 6.1 min (54 atoms, 4×4×4 k-mesh) to 13 min (64 atoms, 54 k-points) on 16 vCPUs (AMD EPYC), summing to 29 min.", "Together these used 8.2 vCPU-hours.", "Its runs, timed or not, include those on its reference."]}}